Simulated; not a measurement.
{"material": "Pt₇Cu on 4H-SiC(000-1)", "family": "contacts to silicon carbide", "design": {"semiconductor": "4H-SiC", "face": "(000-1)", "contact": "Pt7Cu"}, "name": "Pt₇Cu on 4H-SiC(000-1)", "semiconductor": "4H-SiC", "semiconductor_face": "(000-1)", "contact": "Pt7Cu", "contact_structure": "relaxed from COD 9017665", "contact_space_group": "Fm-3m", "spin": "none, so any magnetic order is left out", "terminating_element": null, "segregated_element": null, "method": "Periodic cells of alternating semiconductor and contact, each with two interfaces and its own orientation of the contact, which takes the strain. The learned potential PET-MAD chose each cell's endings and arrangement. Our DFT code then relaxed all but the semiconductor's middle in r²SCAN (PAW, 480 eV). A barrier joins r²SCAN's Fermi level to the bulk's HSE06 band edges through the electrostatic potential in that middle, with spin–orbit coupling in the valence edge. It is the named face's, and the interface energy is the mean of that face's and the opposite one's. The interface energy is against the bulk semiconductor and the strained contact, whose strain energy is the learned potential's, at the chemical potentials given, which are in the middle of any range that is left free, and against the pure element for any added atoms. That with no reservoir has each cell at the potentials that favour it least, of those that the two crystals allow. A relaxation has settled once its forces are under 0.12 eV/Å and the next step promises under 0.03 eV, or once they are under 0.35 eV/Å and two steps have gained under 0.03 eV.", "check_against_measurements": {"summary": "This method failed its comparison with measurements on such contacts. Against 8 published barriers of cleanly laid or reacted contacts on bare 6H-SiC, it was 0.39 eV off (root mean square), and 0.18 eV too high on average. Seven more, on oxygen-covered 3C-SiC, were 0.71 eV too low. Over all 15, the difference between two contacts was 0.51 eV off, which is worse than the 0.41 eV of predicting none, and had the right sign in only 12 of 23 pairs that differ by 0.2 eV or more. Most compounds, and interface energies, are unchecked. The calculated gaps are 0.11 to 0.14 eV under the measured ones in Hara's thesis (Kyoto University). So these values are this method's, and aren't known to be a real contact's.", "properties": {}}, "notes": ["on this polar face the barrier is rough, as the potential's slope in the semiconductor's middle is followed in a straight line to the face", "every interface is clean and at 0 K; the search lets the outer 3 to 4 Å of each crystal mix, which for a reactive metal can take up most or all of the contact, as that may be only 11 Å thick", "the search is short and can miss the lowest arrangement, and the barriers have no image lowering or band bending", "the k-mesh is shifted to leave out the zone's centre, so states at a band's very edge aren't sampled; a negative barrier means that the Fermi level lies in the band, and its size is rough", "VASP supplied the band edges' small steps from the k-mesh to the true extrema, and the spin–orbit shift", "the search could add or remove outer atoms, so the element that meets the contact needn't be the one that usually ends this face"], "caution": "Some of these results are doubtful; see the notes after them.", "electron_barrier_eV": 1.17, "hole_barrier_eV": 1.96, "hse06_band_gap_eV": 3.14, "interface_energy_J_per_m2": -0.68, "interface_energy_with_no_reservoir_J_per_m2": -0.12, "values_are": "means over the cells", "cells_without_a_result": 0, "barrier_standard_error_eV": 0.27, "barrier_standard_error_is": "from the 0.27 eV by which such a contact's cells usually scatter", "chemical_potentials_against_the_elements_eV": {"Si": -0.36, "C": -0.36, "Pt": -0.05, "Cu": -0.36}, "cells": [{"contact_face": "(111)", "contact_strains_percent": [-3.5, -3.5], "area_angstrom2": 24.6, "formula": "C27Cu2Pt20Si31", "electron_barrier_eV": 1.17, "hole_barrier_eV": 1.96, "interface_energy_J_per_m2": -0.68, "rough_electron_barrier_at_the_opposite_face_eV": 1.94, "k_mesh": [6, 6, 1], "largest_force_eV_per_angstrom": 0.054, "relaxation_settled": true, "thickest_mixed_layer_angstrom": 0.5, "contact_atoms": 22, "contact_atoms_over_3.6_angstrom_from_the_semiconductors": 12, "structure_from_the_learned_potential": {"lattice_angstrom": [[4.614, 2.664, 0.0], [-4.614, 2.664, 0.0], [0.619, 0.367, 38.545]], "species": ["Pt", "Cu", "Pt", "Pt", "Si", "Pt", "Pt", "Pt", "Si", "Si", "Si", "C", "C", "C", "Si", "Si", "Si", "C", "C", "C", "Si", "Si", "Si", "C", "C", "C", "Si", "Si", "Si", "C", "C", "C", "Si", "Si", "Si", "C", "C", "C", "Si", "Si", "Si", "C", "C", "C", "Si", "Si", "Si", "C", "C", "C", "Si", "Si", "Si", "C", "C", "C", "Si", "Si", "Si", "C", "C", "C", "Si", "Si", "Si", "Pt", "Pt", "Pt", "Pt", "Pt", "Pt", "Pt", "Cu", "Pt", "Pt", "Pt", "Pt", "Pt", "Pt", "Pt"], "cartesian_positions_angstrom": [[2.34, 2.42, -15.27], [-2.3, 2.456, -15.27], [0.04, 3.773, -15.219], [0.026, 1.123, -15.209], [-1.496, 0.897, -13.285], [-1.51, 3.18, -12.74], [1.119, 2.432, -12.72], [-4.149, 2.427, -12.698], [-1.539, 2.709, -10.424], [1.5, 2.645, -10.423], [-4.57, 2.646, -10.411], [3.076, 3.556, -9.847], [-0.002, 3.553, -9.728], [-3.071, 3.556, -9.725], [3.076, 3.556, -7.916], [-0.001, 3.555, -7.861], [-3.074, 3.555, -7.859], [1.546, 4.437, -7.249], [-0.009, 1.774, -7.248], [3.075, 1.79, -7.247], [-0.005, 1.775, -5.357], [1.543, 4.439, -5.357], [-1.537, 4.448, -5.356], [1.538, 0.89, -4.722], [-1.538, 0.89, -4.714], [0.0, 3.553, -4.722], [1.538, 0.888, -2.832], [-1.538, 0.888, -2.832], [0.0, 3.552, -2.832], [-1.538, 2.664, -2.209], [0.0, 0.0, -2.209], [1.538, 2.664, -2.209], [-1.538, 2.664, -0.315], [0.0, 0.0, -0.315], [1.538, 2.664, -0.315], [1.538, 0.888, 0.315], [-1.538, 0.888, 0.315], [0.0, 3.552, 0.315], [1.538, 0.888, 2.203], [-1.538, 0.888, 2.203], [0.0, 3.552, 2.203], [0.0, 1.776, 2.826], [1.538, 4.44, 2.826], [-1.538, 4.44, 2.826], [-0.0, 1.776, 4.719], [1.538, 4.439, 4.719], [-1.538, 4.438, 4.719], [1.535, 0.888, 5.356], [-1.538, 0.884, 5.355], [0.002, 3.552, 5.355], [3.075, 3.545, 7.237], [1.533, 0.887, 7.238], [0.003, 3.551, 7.238], [-1.538, 2.661, 7.846], [1.538, 2.661, 7.884], [-0.001, -0.003, 7.884], [-1.537, 2.66, 9.716], [1.539, 2.66, 9.781], [-4.613, 2.66, 9.781], [-3.064, 3.54, 10.391], [-0.012, 3.54, 10.391], [-1.538, 0.898, 10.394], [-2.789, 3.38, 12.248], [-0.291, 3.382, 12.25], [-1.535, 1.223, 12.253], [1.239, 4.268, 13.704], [3.074, 2.114, 13.703], [0.297, 1.601, 13.713], [4.541, 2.662, 16.094], [2.216, 1.32, 16.16], [-0.074, 2.679, 16.182], [2.25, 3.981, 16.202], [1.462, 2.678, 18.543], [-0.837, 4.012, 18.536], [-3.159, 2.683, 18.546], [-0.846, 1.341, 18.566], [2.206, 1.426, 20.891], [-0.095, 2.759, 20.927], [2.208, 4.092, 20.921], [4.517, 2.756, 20.933]]}, "structure_relaxed_in_r2scan": {"lattice_angstrom": [[4.614, 2.664, 0.0], [-4.614, 2.664, 0.0], [0.561, 0.347, 38.533]], "species": ["Pt", "Cu", "Pt", "Pt", "Si", "Pt", "Pt", "Pt", "Si", "Si", "Si", "C", "C", "C", "Si", "Si", "Si", "C", "C", "C", "Si", "Si", "Si", "C", "C", "C", "Si", "Si", "Si", "C", "C", "C", "Si", "Si", "Si", "C", "C", "C", "Si", "Si", "Si", "C", "C", "C", "Si", "Si", "Si", "C", "C", "C", "Si", "Si", "Si", "C", "C", "C", "Si", "Si", "Si", "C", "C", "C", "Si", "Si", "Si", "Pt", "Pt", "Pt", "Pt", "Pt", "Pt", "Pt", "Cu", "Pt", "Pt", "Pt", "Pt", "Pt", "Pt", "Pt"], "cartesian_positions_angstrom": [[2.316, 2.432, -15.28], [-2.332, 2.444, -15.288], [-0.005, 3.762, -15.21], [0.004, 1.115, -15.199], [-1.497, 0.885, -13.245], [-1.488, 3.172, -12.734], [1.131, 2.432, -12.706], [-4.136, 2.432, -12.705], [-1.539, 2.701, -10.416], [1.505, 2.645, -10.411], [-4.572, 2.646, -10.407], [3.079, 3.552, -9.844], [-0.002, 3.552, -9.728], [-3.07, 3.553, -9.723], [3.077, 3.553, -7.909], [-0.001, 3.552, -7.858], [-3.073, 3.552, -7.856], [1.545, 4.435, -7.247], [-0.006, 1.772, -7.246], [3.077, 1.785, -7.245], [-0.004, 1.773, -5.354], [1.543, 4.437, -5.354], [-1.538, 4.445, -5.354], [1.538, 0.888, -4.72], [-1.538, 0.888, -4.713], [0.0, 3.551, -4.72], [1.538, 0.888, -2.832], [-1.538, 0.888, -2.832], [0.0, 3.552, -2.832], [-1.538, 2.664, -2.209], [0.0, 0.0, -2.209], [1.538, 2.664, -2.209], [-1.538, 2.664, -0.315], [0.0, 0.0, -0.315], [1.538, 2.664, -0.315], [1.538, 0.888, 0.315], [-1.538, 0.888, 0.315], [0.0, 3.552, 0.315], [1.538, 0.888, 2.203], [-1.538, 0.888, 2.203], [0.0, 3.552, 2.203], [0.0, 1.776, 2.826], [1.538, 4.44, 2.826], [-1.538, 4.44, 2.826], [0.0, 1.775, 4.718], [1.54, 4.439, 4.718], [-1.537, 4.438, 4.718], [1.537, 0.888, 5.354], [-1.537, 0.884, 5.354], [0.004, 3.552, 5.354], [3.078, 3.544, 7.238], [1.536, 0.888, 7.239], [0.007, 3.551, 7.239], [-1.536, 2.66, 7.84], [1.541, 2.661, 7.88], [0.002, -0.003, 7.88], [-1.535, 2.66, 9.712], [1.541, 2.66, 9.784], [-4.611, 2.66, 9.785], [-3.061, 3.542, 10.388], [-0.009, 3.54, 10.388], [-1.535, 0.898, 10.39], [-2.775, 3.38, 12.244], [-0.29, 3.37, 12.244], [-1.538, 1.228, 12.25], [1.241, 4.268, 13.697], [3.086, 2.111, 13.701], [0.302, 1.6, 13.714], [4.532, 2.664, 16.096], [2.205, 1.32, 16.163], [-0.09, 2.685, 16.181], [2.246, 3.984, 16.205], [1.497, 2.7, 18.532], [-0.814, 4.05, 18.541], [-3.114, 2.679, 18.548], [-0.777, 1.371, 18.565], [2.169, 1.416, 20.898], [-0.135, 2.748, 20.932], [2.174, 4.08, 20.913], [4.486, 2.743, 20.934]]}}], "notes_on_the_results": {"notes": ["a negative interface energy may mean that the two crystals gain by reacting, or may come from where a free chemical potential was put in its range. The barrier is that of the arrangements found, and another search could give a different one", "the search could add or remove atoms at the chemical potentials given, as if from a reservoir, and the interface energy includes what that gained; had the two crystals been their only source, with pure elements left over, the same cells would give −0.12 J/m², or less if those elements reacted in turn"]}, "run_times": ["structure search with the learned potential PET-MAD (80 atoms): 413 s on 16 vCPUs (Intel Xeon).", "r²SCAN relaxation in our DFT code (80 atoms): 102 s on 16 vCPUs (AMD EPYC).", "r²SCAN single point in our DFT code (80 atoms): 679 s on 16 vCPUs (Intel Xeon)."]}